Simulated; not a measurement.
{"formula": "Ti3Ir", "space_group": "Pm-3n", "property": "a calculation that gave no result", "of": "the elastic constants, and the bulk, shear and Young's moduli, in a hybrid", "method": {"name": "small strains in a hybrid, starting from the crystal as relaxed in r²SCAN0", "program": "dft", "in_general": "The crystal is strained slightly along each independent direction, in the hybrid that relaxed it and its own magnetic order. Each cell's atoms are relaxed on a coarse k-mesh, and r²SCAN's change of stress on a fine one corrects for that, except in a magnetic or correlated insulator, or where a strain nearly closes r²SCAN's gap. The moduli are Hill's means at 0 K. The DFT code relaxes the crystal and each strained cell's atoms, and gives the stresses. Our own scripts combine them and fit the constants."}, "notes": ["Its times may leave out other runs that it had begun."], "structure": {"cell": {"a": 4.983}, "sites": [["Ti", "6c", 0.25, 0, 0.5], ["Ir", "2a", 0, 0, 0]], "relaxed_in": "r²SCAN0", "starting_structure": "a measured one from the Crystallography Open Database"}, "notes_on_the_results": {"notes": ["The electrons did not reach self-consistency."]}, "run_times": {"this_calculation": ["r²SCAN relaxation in a fixed cell for the elastic constants, 2 runs (8 atoms, 14×14×14 k-mesh, spin-polarised): 35 s (1 step) and 2.8 min (4 steps) on 16 vCPUs (AMD EPYC).", "r²SCAN relaxation in a fixed cell for the elastic constants, with its SCF unconverged, 4 runs (8 atoms, 14×14×14 k-mesh, spin-polarised): 5.6 to 11 min each on 16 vCPUs, summing to 35 min.", "Together these used 10 vCPU-hours."]}}